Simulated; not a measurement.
{"formula": "Sc3TeSe", "space_group": "P2_1/m", "property": "orbital make-up of the electronic states", "method": {"name": "r²SCAN, with Löwdin's projections of the states", "program": "our DFT code", "known_error": "In our tests on 61 crystals, our DFT code and VASP agreed within 0.05 eV on a centre and 1 point on a share nine times in ten, but another choice of orbitals often changes a share by 10 to 60% of itself, and typically moves a centre by 0.1 eV, or by 0.3 for an early metal's d and 0.7 for a metal's p."}, "notes": ["Our DFT code projects the states on free atoms' orbitals, made orthogonal by Löwdin's method, and our own script averages over energy, so counts and shares are approximate.", "A shell's centre is the mean energy of the middle 80% of its filled states, over all its element's atoms, and its marks are the means around their 10% and 90% points. Its count includes its share of the bonds, so a formally empty shell has one too.", "Energies are from the Fermi level, and states are counted down to −17 eV. A shell may have gaps between its marks, so its centre is a mean and needn't be a level. Weight in a distant band can pull a mark far out, and the centre too.", "Densities of states are of both spins, and are converged to about 5%, except beside narrow peaks and in dips. Those at the Fermi level are averaged over about 0.1 eV, so beside a steep edge they take in its tail.", "The rest of the states lies in shells that aren't named, such as most elements' outer s, or in no orbital, as between the atoms. Most metals' empty p shells aren't projected on, so their neighbours' counts and shares take in part of that weight.", "The d shell of Sc is wide enough to take in part of the neighbours' states, so its weight in the filled states and at the Fermi level can be too high.", "These states are calculated without spin–orbit coupling, which would split Se 4p and Te 5p."], "caution": "The crystal's structure or ground state is in some doubt; see the notes after the results.", "structure": {"cell": {"a": 6.432, "b": 3.93, "c": 8.971, "beta": 95.42}, "sites": [["Sc", "2e", 0.0225, 0.25, 0.1726], ["Sc", "2e", 0.5227, 0.25, 0.1757], ["Sc", "2e", 0.6921, 0.25, 0.5806], ["Te", "2e", 0.2049, 0.25, 0.6563], ["Se", "2e", 0.7383, 0.25, 0.9285]], "relaxed_in": "r²SCAN", "starting_structure": "a calculated one from the Alexandria database"}, "values": {"filled_shells": {"Sc 3d": {"electrons_per_atom": 2.0, "centre_eV": -2.0, "lower_mark_eV": -6.7, "upper_mark_eV": -0.2}, "Te 5s": {"electrons_per_atom": 1.7, "centre_eV": -12.83, "lower_mark_eV": -13.2, "upper_mark_eV": -11.8}, "Te 5p": {"electrons_per_atom": 4.6, "centre_eV": -4.52, "lower_mark_eV": -6.0, "upper_mark_eV": -3.3}, "Se 4p": {"electrons_per_atom": 4.7, "centre_eV": -5.43, "lower_mark_eV": -6.5, "upper_mark_eV": -4.4}}, "states_at_the_fermi_level_per_eV_per_atom": 0.6, "mean_states_per_eV_per_atom_in_ranges_from_the_fermi_level": {"−1.5 to 0 eV": 0.66, "−0.3 to 0 eV": 0.56, "0 to 0.3 eV": 0.82, "0 to 1.5 eV": 1.02}, "shares_at_the_fermi_level_percent": {"Sc 3d": 87, "Te 5p": 1, "Se 4p": 1, "the rest": 10}, "states_at_the_fermi_level_per_eV_per_atom_of_its_element": {"Sc 3d": 0.87, "Te 5s": 0.007, "Te 5p": 0.043, "Se 4p": 0.032}}, "ground_state": {"method": "r²SCAN", "program": "our DFT code", "energy_above_hull_meV_per_atom": 90, "magnetic_order": "antiferromagnetic"}, "notes_on_the_results": {"notes": ["Within 1.5 eV of the Fermi level the density of states, per eV and atom and averaged over about 0.1 eV, is highest (1.42) at the upper end of that range. Within 1.5 eV of the Fermi level it is lowest (0.20) at the lower end of that range.", "The remaining notes are on the crystal's structure and ground state.", "Only some starts reach its moments, and DFT often gives such a metal moments that the real one lacks, so this one's may not be real.", "In its magnetic order, a distortion shifts atoms by up to 0.01 Å, which is averaged out in the structure that is given."]}, "run_times": {"this_property": ["Our DFT code, r²SCAN single point with density of states (20 atoms, 120 k-points, 720-point k-mesh for the density of states, spin-polarised): 7.0 min on 16 vCPUs (AMD EPYC)."]}}